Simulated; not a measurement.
{"formula": "Li2SrSnS4", "space_group": "I-42m", "property": "dielectric response", "method": {"name": "r²SCAN perturbation theory, at 0 K", "program": "dft", "known_error": "In our tests against measurements, in r²SCAN, electronic permittivities of main-group and closed-shell compounds were typically 4% too high (65 crystals), and static ones under 20 were 4% off (85, mostly measured at room temperature)."}, "notes": ["The indices and the reflectance, at normal incidence, hold well below the gap and above the vibrations, and the polarisability is by Clausius and Mossotti's relation. A single permittivity is a mean over directions, and the single index and the reflectance follow from the mean electronic permittivity. The principal indices are listed lowest first, and the birefringence is their spread.", "Tensors have x along a and y in the plane of a and b, and a Born tensor is that of the atom at its site's listed position, with a row for each direction of the field.", "The listed frequencies are harmonic, at Γ and transverse, with each degenerate set given once. Stability away from Γ wasn't calculated.", "The static permittivity is for a cell that keeps its shape, so it leaves out any part from a piezoelectric strain.", "The values leave out spin–orbit coupling.", "The remaining notes are on the crystal's structure and ground state.", "The gap in r²SCAN is typically 20 to 30% too narrow, by our tests."], "values": {"static_permittivity": 9.92, "electronic_permittivity": 4.65, "ionic_permittivity": 5.27, "refractive_index": 2.16, "principal_refractive_indices": [2.139, 2.166, 2.166], "birefringence": 0.027, "reflectance_below_the_gap": 0.134, "electronic_polarisability_Å3_per_formula_unit": 23.5, "static_permittivity_tensor": [[9.52, 0, 0], [0, 9.52, 0], [0, 0, 10.7]], "electronic_permittivity_tensor": [[4.69, 0, 0], [0, 4.69, 0], [0, 0, 4.57]], "born_charges_e": [{"site": "Li", "mean": 1.06, "tensor": [[1.24, 0.24, 0], [-0.24, 1.24, 0], [0, 0, 0.71]]}, {"site": "Sr", "mean": 2.58, "tensor": [[2.49, 0, 0], [0, 2.49, 0], [0, 0, 2.75]]}, {"site": "Sn", "mean": 3.1, "tensor": [[2.99, 0, 0], [0, 2.99, 0], [0, 0, 3.33]]}, {"site": "S", "mean": -1.95, "tensor": [[-1.99, -0.33, 0.04], [-0.33, -1.99, 0.04], [0.12, 0.12, -1.87]]}], "infrared_active_frequencies_cm-1": [100, 101, 150, 158, 181, 208, 343, 350, 362, 365], "permittivity_that_each_adds": [0.63, 0.58, 0.02, 1.2, 1.07, 0.28, 0.01, 1.35, 0.13, 0.0], "other_optical_frequencies_cm-1": [165, 196, 200, 247, 343], "highest_polar_longitudinal_frequency_cm-1": 425}, "structure": {"cell": {"a": 6.693, "c": 8.011}, "sites": [["Li", "4d", 0, 0.5, 0.25], ["Sr", "2a", 0, 0, 0], ["Sn", "2b", 0, 0, 0.5], ["S", "8i", 0.2074, 0.2074, 0.3289]], "relaxed_in": "r²SCAN", "starting_structure": "a measured one from the Crystallography Open Database"}, "ground_state": {"method": "r²SCAN", "program": "dft", "energy_above_hull_meV_per_atom": 0, "magnetic_order": "none"}, "notes_on_the_results": {"notes": ["Of the 5.27 that the ions add to the mean permittivity, 1.35 comes from the vibration at 350 cm⁻¹ (kinetic energy 66% Li and 29% S), 1.20 from that at 158 cm⁻¹ (83% S) and 1.07 from that at 181 cm⁻¹ (71% S and 25% Sn). The lowest vibration that adds 0.1 or more is at 100 cm⁻¹ (66% Sr, 20% Sn and 14% S), and adds 0.63. The polar vibrations' mean frequency, weighted by what each adds and taken over inverse squares, is 155 cm⁻¹.", "The lowest optical vibration's kinetic energy is 66% Sr, 20% Sn and 14% S, and the highest one's 64% S, 22% Li and 13% Sn."]}, "run_times": {"this_property": ["r²SCAN DFPT Γ-point phonons, permittivity and Born charges with their ground state (8 atoms, 5×5×5 k-mesh, further k-points of its own for the field's response): 12 s on 16 vCPUs (AMD EPYC)."]}}